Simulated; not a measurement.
{"formula": "Y11Ru4In9", "space_group": "Cmmm", "property": "orbital make-up of the electronic states", "method": {"name": "r²SCAN, with Löwdin's projections of the states", "program": "our DFT code", "known_error": "In our tests on 61 crystals, our DFT code and VASP agreed within 0.05 eV on a centre and 1 point on a share nine times in ten, but another choice of orbitals often changes a share by 10 to 60% of itself, and typically moves a centre by 0.1 eV, or by 0.3 for an early metal's d and 0.7 for a metal's p."}, "notes": ["Our DFT code projects the states on free atoms' orbitals, made orthogonal by Löwdin's method, and our own script averages over energy, so counts and shares are approximate.", "A shell's centre is the mean energy of the middle 80% of its filled states, over all its element's atoms, and its marks are the means around their 10% and 90% points. Its count includes its share of the bonds, so a formally empty shell has one too.", "Energies are from the Fermi level, and states are counted down to −12 eV, or −17 for Y 4d, In 5s and In 5p. A shell may have gaps between its marks, so its centre is a mean and needn't be a level. Weight in a distant band can pull a mark far out, and the centre too.", "Densities of states are of both spins, and are converged to about 5%, except beside narrow peaks and in dips. Those at the Fermi level are averaged over about 0.1 eV, so beside a steep edge they take in its tail.", "The rest of the states lies in shells that aren't named, such as most elements' outer s, or in no orbital, as between the atoms. Most metals' empty p shells aren't projected on, so their neighbours' counts and shares take in part of that weight.", "The d shell of Y is wide enough to take in part of the neighbours' states, so its weight in the filled states and at the Fermi level can be too high.", "These states are calculated without spin–orbit coupling, which would split In 5p."], "structure": {"cell": {"a": 14.078, "b": 21.164, "c": 3.887}, "sites": [["Y", "2a", 0, 0, 0], ["Y", "4g", 0.301, 0, 0], ["Y", "4i", 0, 0.1652, 0], ["Y", "4i", 0, 0.3663, 0], ["Y", "8p", 0.2469, 0.3346, 0], ["Ru", "8q", 0.139, 0.4068, 0.5], ["In", "2c", 0.5, 0, 0.5], ["In", "8q", 0.1103, 0.261, 0.5], ["In", "8q", 0.1439, 0.074, 0.5]], "relaxed_in": "r²SCAN", "starting_structure": "a calculated one from the Alexandria database"}, "values": {"filled_shells": {"Y 4d": {"electrons_per_atom": 2.0, "centre_eV": -2.06, "lower_mark_eV": -5.2, "upper_mark_eV": -0.4}, "Ru 4d": {"electrons_per_atom": 7.5, "centre_eV": -1.95, "lower_mark_eV": -3.0, "upper_mark_eV": -0.9}, "In 5s": {"electrons_per_atom": 1.1, "centre_eV": -5.93, "lower_mark_eV": -7.3, "upper_mark_eV": -3.2}, "In 5p": {"electrons_per_atom": 2.2, "centre_eV": -2.18, "lower_mark_eV": -4.9, "upper_mark_eV": -0.6}}, "states_at_the_fermi_level_per_eV_per_atom": 0.47, "mean_states_per_eV_per_atom_in_ranges_from_the_fermi_level": {"−1.5 to 0 eV": 0.69, "−0.3 to 0 eV": 0.47, "0 to 0.3 eV": 0.53, "0 to 1.5 eV": 0.67}, "shares_at_the_fermi_level_percent": {"Y 4d": 52, "Ru 4d": 19, "In 5p": 19, "In 5s": 2, "the rest": 7}, "states_at_the_fermi_level_per_eV_per_atom_of_its_element": {"Y 4d": 0.53, "Ru 4d": 0.54, "In 5s": 0.031, "In 5p": 0.23}}, "ground_state": {"method": "r²SCAN", "program": "our DFT code", "energy_above_hull_meV_per_atom": 7, "magnetic_order": "none"}, "notes_on_the_results": {"notes": ["Within 1.5 eV of the Fermi level the density of states, per eV and atom and averaged over about 0.1 eV, is highest (1.13) at the lower end of that range. Within 1.5 eV of the Fermi level it is lowest (0.46) at −0.45 eV."]}, "run_times": {"this_property": ["Our DFT code, r²SCAN single point with density of states (24 atoms, 81 k-points, 612-point k-mesh for the density of states): 2.5 min on 16 vCPUs (Intel Xeon)."]}}